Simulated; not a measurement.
{"formula": "Ag2CuPdBr6", "space_group": "P1", "property": "band gap", "method": {"name": "HSE06, without phonons or spin–orbit coupling", "program": "dft", "known_error": "In our tests on 44 magnetic insulators of 3d metals, HSE06 missed the measured gap, mostly an edge of absorption, by 0.7 eV on average, and was usually too wide."}, "notes": ["Whether the gap is direct is judged in the zone of the magnetic cell, which is twice as large as the crystal's primitive cell and folds its bands.", "The remaining notes are on the crystal's structure and ground state.", "r²SCAN binds monovalent Cu in halides too weakly against divalent Cu and the metal, by 0.3 to 0.5 eV for each Cu atom in our tests against measurement. So it makes the real CuCl, CuBr and CuI unstable, and halides with less Cu too stable.", "r²SCAN+rVV10 can choose the wrong magnetic order, or give one to a crystal that really has none."], "caution": "The crystal's structure or ground state is in some doubt; see the notes after the results.", "values": {"band_gap_eV": 1.41, "gap_type": "indirect, but nearly direct", "least_direct_gap_eV": 1.44, "sizes_of_the_largest_moments_within_atomic_spheres_μB": {"Cu": 0.52}}, "structure": {"cell": {"a": 6.43, "b": 6.75, "c": 7.292, "alpha": 86.42, "beta": 68.86, "gamma": 61.61}, "sites": [["Ag", "1a", 0, 0, 0], ["Ag", "1a", 0.3989, 0.392, 0.504], ["Cu", "1a", 0.7945, 0.7185, 0.5194], ["Pd", "1a", 0.2941, 0.2074, 0.0337], ["Br", "1a", 0.023, 0.3846, 0.8395], ["Br", "1a", 0.1664, 0.7269, 0.2984], ["Br", "1a", 0.4321, 0.6859, 0.7288], ["Br", "1a", 0.5523, 0.0324, 0.2386], ["Br", "1a", 0.6929, 0.0441, 0.735], ["Br", "1a", 0.9055, 0.366, 0.3328]], "relaxed_in": "r²SCAN+rVV10", "starting_structure": "a calculated one from the Alexandria database"}, "ground_state": {"method": "r²SCAN+rVV10", "program": "dft", "energy_above_hull_meV_per_atom": 47, "band_gap_eV": 0.43, "magnetic_order": "antiferromagnetic", "kind_of_order_is_decided_in_this_method": false}, "notes_on_the_results": {"notes": ["The remaining notes are on the crystal's structure and ground state.", "The crystal's relaxation moved far from the starting structure.", "The magnetic order is undecided, since the lowest states are too close to rank with confidence.", "The gap depends on the order: in r²SCAN+rVV10 and on the same k-points, another state, with a net moment of 1.0 μB per formula unit, has a gap that is 0.08 eV narrower."]}, "run_times": {"this_property": ["HSE06 single point with band energies (20 atoms, 18 k-points, bands at 11 k-points, spin-polarised): 2.0 min on 32 vCPUs (Intel Xeon)."]}}